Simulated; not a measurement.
{"formula": "MnSeO4", "space_group": "Cmcm", "property": "quasiparticle band gap", "method": {"name": "G₀W₀ from r²SCAN, without phonons or spin–orbit coupling, but for the values that name the coupling", "program": "VASP 6.6.1", "known_error": "In our tests on 16 magnetic insulators of 3d metals, G₀W₀ from r²SCAN missed the measured gap, mostly an optical one, by 0.35 eV on average and by 1.1 at worst, and was usually too narrow."}, "notes": ["The d orbitals of Mn are filled as in the ground state, but neither r²SCAN nor G₀W₀ has a U.", "Excitations within a partly filled d shell can absorb light far below this gap.", "VASP gives the quasiparticle levels, in the ground state's magnetic order, and our own scripts extrapolate them in k-points and basis and interpolate them between k-points.", "Coordinates of k are in the reciprocal axes of the conventional cell.", "The remaining notes are on the crystal's structure and ground state.", "r²SCAN+U can choose the wrong magnetic order, or give one to a crystal that really has none."], "values": {"band_gap_eV": 4.1, "gap_type": "indirect", "valence_top_at": "zone-boundary point k = (0.5, 0.5, 0.5)", "conduction_bottom_at": "Γ", "least_direct_gap_eV": 4.36, "least_direct_gap_at": "Γ", "numerical_error_eV": 0.1, "band_gap_with_spin_orbit_eV": 4.1, "band_gap_in_r²SCAN_eV": 1.98, "quasiparticle_weight_at_valence_top": 0.73, "quasiparticle_weight_at_conduction_bottom": 0.81}, "structure": {"cell": {"a": 5.565, "b": 8.361, "c": 6.816}, "sites": [["Mn", "4a", 0, 0, 0], ["Se", "4c", 0, 0.3539, 0.25], ["O", "8f", 0, 0.2485, 0.0489], ["O", "8g", 0.2436, 0.4706, 0.25]], "relaxed_in": "r²SCAN+U (U = 1.7 eV on Mn)", "starting_structure": "a calculated one from the Materials Project"}, "ground_state": {"method": "r²SCAN+U", "program": "our DFT code", "energy_above_hull_meV_per_atom": 60, "band_gap_eV": 2.56, "magnetic_order": "antiferromagnetic"}, "notes_on_the_results": {"notes": ["By their charge within the atoms' spheres, the states at the top are 67% Mn d and 23% O p, and those at the bottom 22% O p, 17% Se s and 16% O s. At the k-points that were calculated, the lowest empty level with 35% or more of its charge in d orbitals lies 1.61 eV above the bottom. It has 50% in them, with most on Mn. In r²SCAN that margin is 1.12 eV. The bands are mixed, so counting d levels from another share moves G₀W₀'s margin, to 1.20 eV from 30% and 2.58 eV from 50%. In these runs r²SCAN's own gap is 1.98 eV. The electrons' permittivity ε∞, in the RPA on r²SCAN's orbitals, is 3.3 on the finest mesh. The quasiparticles' weights Z are 0.73 at the top and 0.81 at the bottom.", "Convergence: meshes of 4 and 16 k-points, with the screening and the empty bands cut off at 100 eV, put the two edge states 4.11 eV apart. Extrapolating the mesh changes that by 0.00 eV, and extrapolating the basis by 0.00 eV. These steps are numerical, and only their sum is G₀W₀'s gap. The basis's effect was found on a coarse mesh, with cutoffs of up to 350 eV, and carried to these states by a fit on their orbitals. The gap's numerical error is about ±0.10 eV, mostly from the basis.", "With spin–orbit coupling and the spins along c, the gap is 4.10 eV and the lowest empty d level lies 1.61 eV above the bottom. The shifts are those of like states in self-consistent r²SCAN+U, at the edges' k-points and others near them in energy. That run has a U of 4 eV, starts from the collinear filling of the d orbitals, and tries no other."]}, "run_times": {"this_property": ["Our DFT code, r²SCAN+U single point with band energies (12 atoms, 240 k-points, bands at 3 k-points, spin-polarised): 28 s on 16 vCPUs (Intel Xeon)."]}}